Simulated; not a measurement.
{"formula": "PtS2", "space_group": "P-3m1", "property": "Seebeck coefficient against doping and temperature", "of": {"carriers": "holes"}, "method": {"name": "Boltzmann equation at a constant relaxation time, on HSE06's bands with spin–orbit coupling, as our own script fitted them to its levels and r²SCAN's", "program": "The DFT code and BoltzTraP2 26.3.1", "known_error": "In our tests on 16 doped crystals with gaps under 1 eV in r²SCAN, it missed 66 measured coefficients by 20 μV/K in the median, and nine in ten by under 70."}, "notes": ["Each mass is that of one parabolic band with as many holes and the same conductivity or Seebeck coefficient.", "The values without an axis are for grains of all orientations side by side.", "While one sign of carrier conducts, the coefficient depends on how the relaxation time changes with energy, and not on its length. The second set of values has scattering in proportion to the density of states, which in doped crystals missed measurements by more, nearly always falling short, and sometimes had the wrong sign.", "Doping only moves the Fermi level in the static crystal's bands, which is crude at 10²¹ per cm³. Phonon drag and polarons are left out, and whether the crystal can be so doped or so heated isn't calculated."], "caution": "Some of these results are doubtful; see the notes after them.", "structure": {"cell": {"a": 3.552, "c": 5.127}, "sites": [["Pt", "1a", 0, 0, 0], ["S", "2d", "1/3", "2/3", 0.2391]], "relaxed_in": "r²SCAN+rVV10", "starting_structure": "a measured one from the Crystallography Open Database"}, "values": {"net_doping_per_cm3": [1e+18, 1e+19, 1e+20, 1e+21], "seebeck_coefficient_microvolt_per_K": {"300 K": [592, 395, 208, 55], "600 K": [678, 480, 283, 104], "900 K": [698, 526, 329, 144]}, "seebeck_coefficient_with_scattering_by_density_of_states_microvolt_per_K": {"300 K": [542, 346, 167, 40], "600 K": [637, 440, 247, 74], "900 K": [663, 486, 290, 106]}, "seebeck_coefficient_by_axis_microvolt_per_K": {"a": {"300 K": [635, 436, 239, 62], "600 K": [704, 505, 306, 116], "900 K": [716, 548, 350, 160]}, "c": {"300 K": [563, 366, 180, 43], "600 K": [648, 450, 255, 82], "900 K": [673, 494, 298, 114]}}, "conductivity_over_relaxation_time_1e18_per_ohm_m_s": {"300 K": [0.029, 0.29, 3.0, 33], "600 K": [0.031, 0.31, 3.2, 32], "900 K": [0.032, 0.32, 3.2, 32]}, "conductivity_over_relaxation_time_by_axis_1e18_per_ohm_m_s": {"a": {"300 K": [0.018, 0.18, 2.1, 31], "600 K": [0.025, 0.25, 2.6, 31], "900 K": [0.029, 0.28, 2.9, 32]}, "c": {"300 K": [0.052, 0.51, 4.8, 37], "600 K": [0.044, 0.43, 4.2, 34], "900 K": [0.039, 0.38, 3.7, 31]}}, "undoped_seebeck_coefficient_microvolt_per_K": {"600 K": -438, "900 K": -271}, "undoped_seebeck_coefficient_with_scattering_by_density_of_states_microvolt_per_K": {"600 K": -492, "900 K": -157}, "undoped_seebeck_coefficient_by_axis_microvolt_per_K": {"a": {"600 K": -582, "900 K": -331}, "c": {"600 K": -174, "900 K": -155}}, "undoped_conductivity_over_relaxation_time_1e18_per_ohm_m_s": {"600 K": 6e-05, "900 K": 0.0077}, "undoped_conductivity_over_relaxation_time_by_axis_1e18_per_ohm_m_s": {"a": {"600 K": 5.8e-05, "900 K": 0.0077}, "c": {"600 K": 6.4e-05, "900 K": 0.0079}}, "undoped_carriers_of_each_sign_per_cm3": {"600 K": 650000000000000.0, "900 K": 9e+16}, "fermi_level_below_the_valence_band_top_eV": {"300 K": [-0.11, -0.05, 0.02, 0.18], "600 K": [-0.27, -0.15, -0.03, 0.17], "900 K": [-0.46, -0.28, -0.09, 0.15]}, "conductivity_mass_in_electron_masses": {"300 K": [0.96, 0.96, 0.94, 0.85], "600 K": [0.9, 0.9, 0.89, 0.87], "900 K": [0.89, 0.89, 0.89, 0.89]}, "seebeck_mass_in_electron_masses": {"300 K": [2.2, 2.2, 2.2, 1.9], "600 K": [2.1, 2.1, 2.1, 1.9], "900 K": [2.0, 2.0, 2.0, 1.9]}, "highest_power_factor_over_relaxation_time_1e10_W_per_m_K2_s": {"300 K": 15, "600 K": 38, "900 K": 66}, "doping_at_that_power_factor_per_cm3": {"300 K": 3e+20, "600 K": 5e+20, "900 K": 1e+21}, "seebeck_coefficient_at_that_power_factor_microvolt_per_K": {"300 K": 132, "600 K": 150, "900 K": 144}, "gap_of_these_bands_eV": 1.29}, "ground_state": {"method": "r²SCAN+rVV10", "program": "dft", "energy_above_hull_meV_per_atom": 0, "magnetic_order": "none"}, "notes_on_the_results": {"notes": ["The bands are r²SCAN's, corrected by a fit to HSE06's own levels at 72 k-points. Near the edges the fit misses a point that is left out of it by about 5 meV, on average.", "The bands have a gap of 1.29 eV, against a gap of 0.86 eV in r²SCAN with spin–orbit coupling.", "Within 0.3 eV of their top, the valence bands have maxima at Γ (one valley).", "The sums count the calculated bands' states within 1.2 eV of the band edges, with BoltzTraP2's limit on the Fermi function's argument (fd._FD_XMAX) set to 60. For the second set, our script finds the mean squared velocity at each energy in bins of 0.005 meV, on up to eight randomly shifted k-meshes.", "BoltzTraP2 interpolated the bands from 498 k-points that symmetry leaves distinct, and misses further points near the edges by about 1 meV. As a check, the sums were repeated with those further points in the interpolation, with other random shifts. That changes the given tables of Seebeck coefficients and conductivities by 1% or less, with a coefficient's size taken as at least 86 μV/K and at most 500.", "The undoped crystal's own electrons and holes change the coefficient by 10 μV/K or more up to 10¹⁸ per cm³ at 900 K, and the second set's often at heavier doping and lower temperature too. Those values hang on the gap, and on giving electrons and holes the same relaxation time.", "The undoped values hang on the gap, and the coefficient above all on the assumption that electrons and holes have the same relaxation time. At 600 and 900 K they hold only for a perfect crystal, since a real one's defects can outnumber so few carriers. At 300 K so few carriers cross the gap that they aren't given.", "The highest power factor is sought among the dopings of 10¹⁷ to 10²¹ per cm³ that give the coefficient the carriers' own sign, and leave the Fermi level within 0.5 eV of the gap. At 900 K it is still rising at one of those limits.", "The remaining notes are on the crystal's structure and ground state.", "At its size, the gap in r²SCAN+rVV10 is typically 20 to 40% too narrow, by our tests, and can be under half the real one."]}, "run_times": {"this_property": ["r²SCAN single point, 2 runs (3 atoms): 2 s (240 k-points) and 7 s (864 k-points) on 4 vCPUs (Intel Xeon).", "r²SCAN single point with band energies, 3 runs (3 atoms, 450 k-points): from 4 s (bands at 47 k-points) to 11 s (bands at 232 k-points) on 4 vCPUs (Intel Xeon), summing to 21 s.", "r²SCAN+SOC single point with band energies, 5 runs (3 atoms, 384 k-points): from 6 s (bands at 20 k-points) to 19 s (bands at 98 k-points) on 4 vCPUs, summing to 68 s.", "r²SCAN+SOC single point with band energies (3 atoms, 384 k-points, bands at 292 k-points): 8 s on 16 vCPUs (AMD EPYC).", "Gaussian-process model of a hybrid's correction to the bands, 3 runs: 1 to 2 s each on 4 vCPUs (AMD EPYC), summing to 5 s.", "HSE06+SOC single point with band energies, 2 runs (3 atoms, 144 k-points, light settings): 1.9 min (bands at 20 k-points) and 2.0 min (bands at 28 k-points) on 16 vCPUs (AMD EPYC).", "BoltzTraP2, band interpolation and Boltzmann transport, 2 runs (3 atoms, 4 bands): 19 s (538 irreducible k-points) and 26 s (498 irreducible k-points) on 4 vCPUs (AMD EPYC).", "BoltzTraP2, band interpolation and search for valleys (3 atoms, 4 bands, 498 irreducible k-points): 10 s on 4 vCPUs (AMD EPYC).", "Together these used 76 vCPU-minutes."]}}